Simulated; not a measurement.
{"formula": "AgCuIrF6", "space_group": "P4_2nm", "property": "orbital make-up of the electronic states", "method": {"name": "r²SCAN, with Löwdin's projections of the states", "program": "our DFT code", "known_error": "In our tests on 61 crystals, our DFT code and VASP agreed within 0.05 eV on a centre and 1 point on a share nine times in ten, but another choice of orbitals often changes a share by 10 to 60% of itself, and typically moves a centre by 0.1 eV, or by 0.3 for an early metal's d and 0.7 for a metal's p."}, "notes": ["Our DFT code projects the states on free atoms' orbitals, made orthogonal by Löwdin's method, and our own script averages over energy, so counts and shares are approximate.", "A shell's centre is the mean energy of the middle 80% of its filled states, over all its element's atoms, and its marks are the means around their 10% and 90% points. Its count includes its share of the bonds, so a formally empty shell has one too.", "What a shell has below the lowest energy that is counted, as in the 2s bands of N, O and F, is left out, so its count can be short.", "Energies are from the Fermi level, and states are counted down to −12 eV. A shell may have gaps between its marks, so its centre is a mean and needn't be a level. Weight in a distant band can pull a mark far out, and the centre too.", "Densities of states are of both spins, and are converged to about 5%, except beside narrow peaks and in dips. Those at the Fermi level are averaged over about 0.1 eV, so beside a steep edge they take in its tail.", "The rest of the states lies in shells that aren't named, such as most elements' outer s, or in no orbital, as between the atoms. Most metals' empty p shells aren't projected on, so their neighbours' counts and shares take in part of that weight.", "These states are calculated without spin–orbit coupling, which would split Ir 5d.", "The remaining notes are on the crystal's structure and ground state.", "Without a U, r²SCAN can turn an insulating oxide or halide with moments into a metal.", "r²SCAN can give a metal moments that are too large, or that the real one lacks, and can choose the wrong order."], "caution": "The crystal's structure or ground state is in some doubt; see the notes after the results.", "values": {"filled_shells": {"Ag 4d": {"electrons_per_atom": 9.8, "centre_eV": -1.53, "lower_mark_eV": -3.5, "upper_mark_eV": -0.7}, "Cu 3d": {"electrons_per_atom": 9.3, "centre_eV": -1.9, "lower_mark_eV": -4.1, "upper_mark_eV": -0.9}, "Ir 5d": {"electrons_per_atom": 6.8, "centre_eV": -2.27, "lower_mark_eV": -7.3, "upper_mark_eV": -0.2}, "F 2p": {"electrons_per_atom": 5.6, "centre_eV": -5.53, "lower_mark_eV": -7.3, "upper_mark_eV": -3.1}}, "states_at_the_fermi_level_per_eV_per_atom": 0.4, "mean_states_per_eV_per_atom_in_ranges_from_the_fermi_level": {"−1.5 to 0 eV": 0.96, "−0.3 to 0 eV": 0.76, "0 to 0.3 eV": 0.37, "0 to 1.5 eV": 0.075}, "shares_at_the_fermi_level_percent": {"Ir 5d": 33, "Cu 3d": 33, "F 2p": 20, "Ag 4d": 12, "the rest": 2}, "states_at_the_fermi_level_per_eV_per_atom_of_its_element": {"Ag 4d": 0.43, "Cu 3d": 1.2, "Ir 5d": 1.2, "F 2p": 0.12}}, "structure": {"cell": {"a": 4.901, "c": 10.076}, "sites": [["Ag", "2a", 0, 0, 0], ["Cu", "2a", 0, 0, 0.3268], ["Ir", "2a", 0, 0, 0.6703], ["F", "4c", 0.1741, 0.1741, 0.514], ["F", "4c", 0.2091, 0.2091, 0.8145], ["F", "4c", 0.2129, 0.2129, 0.1801]], "relaxed_in": "r²SCAN", "starting_structure": "a calculated one from the Alexandria database"}, "ground_state": {"method": "r²SCAN", "program": "our DFT code", "energy_above_hull_meV_per_atom": 92, "magnetic_order": "ferromagnetic"}, "notes_on_the_results": {"notes": ["Within 1.5 eV of the Fermi level the density of states, per eV and atom and averaged over about 0.1 eV, is highest (1.81) at −0.35 eV. It stays above half of that from −0.47 to −0.18 eV. Within 1.5 eV of the Fermi level it is lowest (0.000) at +1.20 eV.", "The remaining notes are on the crystal's structure and ground state.", "Spin–orbit coupling takes the ground state's density of states at the Fermi level from 0.40 to 0.62 per eV per atom. So large a change may come from a sharp peak, and is then unreliable."]}, "run_times": {"this_property": ["Our DFT code, r²SCAN single point with density of states (18 atoms, 196 k-points, 1,372-point k-mesh for the density of states, spin-polarised): 2.0 min on 16 vCPUs (AMD EPYC)."]}}